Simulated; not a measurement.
{"formula": "Rb3K3SrI8", "space_group": "R-3m", "property": "relaxed structure and formation energy", "method": {"name": "r²SCAN+rVV10", "program": "our DFT code"}, "notes": ["A learned potential took the relaxation's first steps, and DFT finished it. No distortion of lower symmetry was looked for, except any that an order of spins or orbitals brings, so the crystal may be unstable against one.", "The values with spin–orbit coupling rest on a further run, with no atom moved. All the others leave it out. In our tests on six compounds, our DFT code and VASP differed by 0.01 eV per atom on average in the coupling's effect on the formation energy.", "The hull is built from a list of measured and predicted phases of these elements, in the same method. Most of those were relaxed by a learned potential and then loosely by DFT, which in a few left the potential's cell as it was.", "A label such as I1 counts that element's sites, in the structure's order.", "The formation energy is relative to bcc Rb, bcc K, fcc Sr (ferromagnetic in r²SCAN+rVV10, unlike the real metal; the moments lower that metal by about 8 meV per Sr atom) and solid I₂.", "Our list of phases has no other structure of this formula, so none was compared.", "The gap of a halide in r²SCAN+rVV10 is typically 25 to 35% too narrow, by our tests.", "With spin–orbit coupling a gap in r²SCAN+rVV10 is usually too narrow, so it needn't be nearer the real one than the gap without."], "values": {"formation_energy_eV_per_atom": -1.744, "energy_above_hull_meV_per_atom": 13, "cohesive_energy_eV_per_atom": 3.0, "band_gap_eV": 4.59, "gap_is_direct": true, "least_direct_gap_eV": 4.59, "density_g_per_cm3": 3.39, "volume_Å3_per_atom": 48.22, "magnetic_order": "none", "formation_energy_with_spin_orbit_eV_per_atom": -1.729, "band_gap_with_spin_orbit_eV": 4.27, "least_direct_gap_with_spin_orbit_eV": 4.27, "dimensions_of_bonding": 3, "is_polar": false, "nearest_neighbours_Å": {"Sr–I": 3.3, "K–I": 3.5, "Rb–I": 3.63}, "neighbours": {"Rb": "6 I at 3.63 Å [RbI₆ octahedron, angles 80 to 100°]", "K": "6 I (2 at 3.50 and 4 at 3.51 Å) [KI₆ octahedron, angles 82 to 98°]", "Sr": "6 I at 3.30 Å [SrI₆ octahedron]", "I1": "3 K at 3.50 Å and 3 Rb at 3.63 Å", "I2": "1 Sr at 3.30 Å, 2 K at 3.51 Å and 2 Rb at 3.63 Å"}, "lowest_mixture_of_other_formulas": [{"formula": "Rb4SrI6", "space_group": "R-3c", "share_of_atoms": 0.524, "formation_energy_eV_per_atom": -1.783, "structure_is_from": "Alexandria"}, {"formula": "KI", "space_group": "Fm-3m", "share_of_atoms": 0.4, "formation_energy_eV_per_atom": -1.693, "structure_is_from": "the Materials Project"}, {"formula": "RbSr2I5", "space_group": "P2_1/c", "share_of_atoms": 0.076, "formation_energy_eV_per_atom": -1.914, "structure_is_from": "the Materials Project"}], "energy_above_that_mixture_meV_per_atom": 13}, "structure": {"cell": {"a": 9.978, "c": 25.168}, "sites": [["Rb", "9d", 0.5, 0, 0.5], ["K", "9e", 0.5, 0, 0], ["Sr", "3a", 0, 0, 0], ["I", "6c", 0, 0, 0.2542], ["I", "18h", 0.1568, 0.8432, 0.0746]], "relaxed_in": "r²SCAN+rVV10", "before_relaxation": {"source": "a calculated one from the Alexandria database", "space_group": "R-3m", "cell": {"a": 10.225, "c": 25.717}, "sites": [["Rb", "9d", 0.5, 0, 0.5], ["K", "9e", 0.5, 0, 0], ["Sr", "3a", 0, 0, 0], ["I", "6c", 0, 0, 0.2539], ["I", "18h", 0.1543, 0.8457, 0.0737]]}}, "notes_on_the_results": {"notes": ["No moments survive from a start with parallel spins.", "The band gap is direct, at Γ."], "on_the_method": {"known_error": "On compounds with a large volume per atom in our tests, it missed measured formation enthalpies by 0.06 eV per atom and volumes by 1.7% on average. Its competing phases and elements may have used any of our builds. Put on one zero, their energies agreed within 0.13 meV per atom in nine of ten, but about one magnetic run in fifty ended in another state."}}, "run_times": {"relaxation_and_ground_state": ["The learned potential PET-MAD, first guess at the structure, which DFT may not use (15 atoms): 16 s on 4 vCPUs (Intel Xeon).", "Our DFT code, r²SCAN+rVV10 single point, 2 runs (15 atoms): 13 s (2×2×2 k-mesh) and 25 s (16 k-points, spin-polarised) on 4 vCPUs (Intel Xeon).", "Our DFT code, r²SCAN+rVV10 relaxation, 2 runs (15 atoms): 10 s (16 k-points, 5 steps) and 10 s (4×4×4 k-mesh, 2 steps) on 16 vCPUs (AMD EPYC).", "Our DFT code, r²SCAN+rVV10 single point with band energies (15 atoms, 16 k-points, bands at 26 k-points): 8 s on 16 vCPUs (AMD EPYC).", "Our DFT code, r²SCAN+rVV10 single point with band energies (15 atoms, 16 k-points, bands at 3 k-points): 19 s on 4 vCPUs (Intel Xeon).", "Our DFT code, r²SCAN+rVV10+SOC single point with band energies, 2 runs (15 atoms, 2×2×2 k-mesh): 9 s (bands at 7 k-points) and 23 s (with a search for the band edges over many further k-points) on 16 vCPUs.", "Together these used 21 vCPU-minutes."]}}